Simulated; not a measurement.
{"formula": "Gd2TiO5", "space_group": "P2_1/c", "property": "refractive index and optical absorption", "method": {"name": "r²SCAN by independent particles, moved to HSE06's gap, without excitons, local fields, phonons or spin–orbit coupling", "program": "dft", "known_error": "We have no test on magnets, and in our tests on 54 other crystals with direct gaps over 1.2 eV, it missed the refractive index measured below the gap by 3% on average."}, "notes": ["In a magnet one shift for all transitions is crude, and those within an ion's own shell, which colour many such crystals, are missing. r²SCAN misplaces the f levels of Gd, so the transitions from or to them are unreliable.", "The onsets share the error of HSE06's gap. In our tests on 35 oxides of early transition metals to which it gave over 4 eV, HSE06's gap was always wider than the measured one, mostly an edge of absorption, by 1.0 eV on average.", "The remaining notes are on the crystal's structure and ground state.", "In a wide-gap oxide of Ti, V, Nb, Ta, Mo or W, the gap in r²SCAN is typically 0 to 15% below the measured edge of absorption, by our tests.", "r²SCAN can choose the wrong magnetic order, or give one to a crystal that really has none."], "caution": "The crystal's structure or ground state is in some doubt; see the notes after the results.", "structure": {"cell": {"a": 9.495, "b": 7.067, "c": 6.915, "beta": 97.55}, "sites": [["Gd", "4e", 0.0316, 0.1194, 0.228], ["Gd", "4e", 0.349, 0.1442, -0.0283], ["Ti", "4e", 0.2992, 0.6027, -0.0266], ["O", "4e", 0.107, 0.6439, 0.9639], ["O", "4e", 0.1035, 0.1198, 0.9135], ["O", "4e", 0.2803, 0.0711, 0.2724], ["O", "4e", 0.3605, 0.0697, 0.6531], ["O", "4e", 0.4042, 0.6815, 0.4822]], "relaxed_in": "r²SCAN", "starting_structure": "a calculated one from the Materials Project"}, "values": {"refractive_index_at_long_wavelengths": 1.98, "electronic_permittivity": 3.92, "refractive_index_at_589_nm": 2.02, "refractive_index_at_589_nm_by_polarisation": {"at 31° from c": 1.95, "at 39° from a": 2.04, "along b": 2.06}, "birefringence_at_long_wavelengths": 0.109, "birefringence_at_589_nm": 0.117, "abbe_number": 39, "onset_of_direct_absorption_at_1_per_μm_eV": 5.72, "onset_above_band_gap_eV": 0.19, "onset_of_direct_absorption_at_10_per_μm_eV": 6.03, "direct_absorption_at_589_nm_per_μm": 0, "efficiency_of_an_ideal_solar_cell_0.5_μm_thick_by_direct_absorption_percent": 0.0}, "ground_state": {"method": "r²SCAN", "program": "dft", "energy_above_hull_meV_per_atom": 48, "magnetic_order": "antiferromagnetic", "kind_of_order_is_decided_in_this_method": false}, "notes_on_the_results": {"notes": ["Every transition is moved up by 1.25 eV, which makes the least direct gap 5.67 eV, as in HSE06. The band gap in HSE06 is 5.52 eV, and without phonons nothing is absorbed between the two.", "The transition across r²SCAN's least direct gap, at Γ, is weak: its Kane energy 2|p|²/m is 0.01 eV, as a mean over polarisations. The first transition at that point whose mean Kane energy is 1 eV or more lies 0.72 eV higher.", "The polarisations' onsets lie close together: their spread, from where one reaches 1 per μm to where all do, is 0.08 eV.", "Up to 13 eV, the mean ε₂, smoothed by 0.1 eV, has a peak of 5.6 at 8.4 eV.", "The remaining notes are on the crystal's structure and ground state.", "The crystal's relaxation moved far from the starting structure.", "The crystal lies 48 meV per atom above another structure of this formula, one from the Materials Project in space group Pnma.", "The magnetic order is undecided, since the lowest states are too close to rank with confidence."]}, "run_times": {"this_property": ["HSE06 single point with band energies (32 atoms, 12 k-points, bands at 6 k-points, spin-polarised): 84 s on 16 vCPUs (AMD EPYC).", "r²SCAN single point with independent-particle optics (32 atoms, 90 k-points, 370 bands, k·p interpolation between the k-points, spin-polarised): 5.5 min on 16 vCPUs (AMD EPYC).", "r²SCAN single point with independent-particle optics (32 atoms, 90 k-points, 1 k-point for the optics, 172 empty bands, spin-polarised): 4.9 min on 16 vCPUs (AMD EPYC).", "Together these used 3.1 vCPU-hours."]}}